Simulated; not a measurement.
{"material": "amorphous Al₅₃Ti₄₇ oxide", "nominal_atomic_percent": {"Al": 19.38, "O": 63.44, "Ti": 17.18}, "how_its_cells_were_made": "The learned potential PET-MAD-S 1.6 cooled 6 melts of about 101 atoms (starting temperature 2900 to 3500 K) at 64 to 76 K/ps, with its pressure corrected to DFT's, to 45% of their starting temperature, and then to 300 K in a few ps. VASP, in r²SCAN+rVV10 without spin, then relaxed each glass's atoms and volume at 0 K. Springs kept the hot anions from pairing. So fast a quench leaves more disorder than a real glass has, and the composition may really crystallise or unmix.", "cell": "Number 1 of 6. One cell's values scatter about the glass's.", "atoms_in_the_cell": {"Al": 20, "O": 64, "Ti": 17}, "structure": {"method": "A learned potential's quench, last relaxed in r²SCAN+rVV10 by our DFT code.", "cubic_cell_side_angstrom": 10.377, "positions_angstrom": {"Al": [[1.13, 6.78, 10.36], [7.57, 9.12, 3.65], [0.71, 9.21, 5.75], [9.41, 1.98, 2.08], [5.95, 7.71, 1.14], [5.6, 9.23, 9.3], [10.28, 7.86, 7.82], [8.67, 5.67, 1.58], [9.69, 5.04, 8.96], [7.5, 3.43, 0.22], [0.17, 9.83, 3.16], [3.05, 8.71, 10.17], [2.17, 1.11, 1.58], [6.9, 10.22, 6.73], [9.32, 6.72, 4.78], [6.16, 7.13, 5.22], [1.32, 1.83, 4.8], [3.79, 8.06, 6.98], [1.22, 3.98, 0.91], [0.41, 4.7, 3.45]], "O": [[4.73, 8.17, 5.43], [2.3, 0.75, 8.49], [5.97, 0.65, 9.2], [4.04, 1.28, 1.21], [6.16, 8.98, 2.59], [8.21, 1.84, 0.77], [0.85, 5.08, 9.95], [7.34, 10.23, 5.02], [5.74, 3.25, 10.32], [10.03, 7.04, 0.9], [0.76, 5.9, 4.96], [3.29, 6.72, 3.47], [9.85, 7.96, 6.01], [10.25, 3.51, 2.04], [3.79, 6.3, 7.21], [2.01, 10.02, 0.42], [1.08, 8.49, 3.85], [10.04, 1.49, 9.1], [8.85, 5.26, 5.71], [8.35, 1.74, 3.44], [9.62, 9.92, 10.32], [5.24, 1.07, 3.7], [6.65, 6.34, 6.69], [9.41, 5.82, 3.18], [0.19, 6.09, 7.72], [3.84, 4.09, 5.24], [0.41, 0.83, 2.11], [1.23, 8.11, 9.2], [3.32, 4.63, 0.25], [1.99, 2.49, 0.47], [8.82, 4.64, 0.09], [7.26, 9.4, 0.02], [2.68, 7.18, 0.7], [2.36, 8.6, 6.05], [5.98, 7.33, 9.65], [0.6, 3.46, 4.71], [4.7, 9.02, 0.59], [8.06, 2.64, 6.09], [1.69, 5.07, 2.26], [3.95, 2.81, 8.47], [0.39, 0.29, 4.73], [7.62, 7.11, 1.34], [7.63, 2.61, 8.82], [9.66, 3.81, 7.66], [5.18, 6.18, 1.67], [2.97, 1.69, 5.69], [8.82, 7.79, 8.89], [3.93, 8.82, 8.58], [8.27, 0.36, 7.72], [7.38, 4.34, 1.9], [5.87, 1.28, 6.65], [3.32, 9.62, 2.99], [4.19, 3.88, 2.56], [0.64, 1.85, 6.65], [5.9, 5.83, 4.16], [2.09, 4.03, 7.19], [7.73, 7.64, 4.54], [6.39, 8.82, 7.63], [5.8, 3.96, 7.21], [8.98, 9.23, 2.58], [0.35, 9.62, 7.52], [6.05, 3.26, 4.2], [7.95, 5.4, 8.41], [2.44, 1.91, 3.29]], "Ti": [[5.85, 2.25, 8.22], [7.64, 4.52, 6.83], [0.52, 4.78, 6.32], [4.8, 10.33, 2.3], [2.96, 8.25, 4.2], [0.83, 10.3, 9.2], [7.18, 7.14, 8.33], [8.09, 0.63, 9.66], [8.83, 8.44, 0.68], [2.4, 2.1, 7.35], [3.98, 4.57, 6.96], [5.89, 4.67, 2.89], [3.95, 2.99, 0.1], [4.06, 2.66, 4.06], [9.37, 1.97, 7.43], [7.08, 1.82, 4.66], [3.39, 5.81, 1.82]]}}, "density": {"method": "The volume that VASP's r²SCAN+rVV10 gave after the learned potential's quench.", "known_error": "It was 4% from the measured density (root mean square) in 45 oxide glasses and dense films.", "g_per_cm3": 3.53}, "thermal_conductivity": {"method": "Calculated by the harmonic theory of Allen and Feldman, in r²SCAN+rVV10 without spin, by our plane-wave PAW DFT code. That relaxed the cell's atoms again at its volume, to 0.003 eV/Å, and found its force constants by perturbation theory, at 500 eV and Γ. They were interpolated to 4×4×4 wavevectors, with the long-ranged forces of the Born charges. A mode's diffusivity sums its couplings to the others by the heat flux, and we gave that sum's delta function a Gaussian's standard deviation of 1.4 meV, which is four spacings of the lower half of the modes. The modes have Bose–Einstein statistics, and the structure is frozen at every temperature. Anharmonicity, the long free paths of sound waves, any electrons' heat and a film's interfaces are left out.", "known_error": "It usually reads low, and it failed its check on films. For about 55 bulk oxide glasses at room temperature, it gave a median 0.8 of the measured value, and 0.65 to 1.1 for eight in ten. About a quarter of those were measured as diffusivities, which we multiplied by our own heat capacities. For 19 oxide and nitride films the median was 0.8 too, but that range was 0.5 to 1.6, and it predicted the changes between one laboratory's films no better than assuming none. In–Zn and In–Ga–Zn oxides read 0.45 to 0.75, and no oxide of Hf or Zr could be checked. Other temperatures are nearly unchecked, and the cold values can be much lower still, as Si₃N₄'s was at 100 K.", "cautions": ["Some of these results are doubtful; see the notes after them."], "at_300_k_w_per_m_k": 1.38, "along_x_y_and_z_at_300_k_w_per_m_k": [1.39, 1.38, 1.37], "by_temperature_w_per_m_k": {"100 K": 0.552, "150 K": 0.856, "200 K": 1.09, "250 K": 1.26, "300 K": 1.38, "400 K": 1.53, "500 K": 1.62, "600 K": 1.68}, "notes_on_the_results": {"cautions": ["In this cell, halving or doubling the Gaussian changes the value at 100 K by 10%."]}}, "dielectric_response": {"method": "Perturbation theory in r²SCAN+rVV10 by our DFT code, on a shifted 2×2×2 mesh, with the ions' part from the harmonic modes at Γ. One soft mode can dominate that part in a cell.", "known_error": "These weren't themselves checked against measurements. In 356 oxide cells both constants were a median 2% above those of a method in VASP, whose static constant erred by about 25% against measured oxides. That one was 1.6 to 1.8 times too high for five of nine films with much La or Zr, and only 0.4 to 0.6 of the four highest measured constants, those of Nb₂O₅, SrTa₂O₆, LaLuO₃ and a bismuth borate.", "electronic_dielectric_constant": 4.05, "static_dielectric_constant": 19.5, "mean_born_charges_e": {"Al": 3.08, "O": -2.21, "Ti": 4.7}}, "run_times": ["r²SCAN+rVV10 relaxation, perturbation theory with a field and Allen–Feldman sums in our DFT code (101 atoms): 443 s on 16 vCPUs (AMD EPYC)."]}